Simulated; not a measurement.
{"formula": "Na2Mn2TiTe6", "space_group": "C2/m", "property": "magnetic ground state among collinear orders", "method": {"name": "r²SCAN+rVV10", "program": "dft", "known_error": "On metals of V to Ni other than oxides and halides in our tests, it told rightly whether a magnet has a net moment or is an antiferromagnet in 82 of 96, made strong magnets' net moments 14% too large on average, and gave moments to 13 of 22 that have no magnetic order. Its competing phases and elements may have used any of our builds. Put on one zero, their energies agreed within 0.13 meV per atom in nine of ten, but about one magnetic run in fifty ended in another state."}, "notes": ["The moments are spins alone, and a site's is that within a sphere whose radius is about 0.4 of its atom's shortest bond.", "A label such as Te1 counts that element's sites, in the structure's order.", "The values with spin–orbit coupling rest on a further run, with no atom moved and the spins started along c. All the others leave it out.", "The polarisation is averaged over about 0.1 eV.", "Moments that are too large can reverse the polarisation's sign, as they do in iron.", "In our tests, without rVV10, r²SCAN made most magnetic metals' net moments too large, a few by over half. A weak moment can be several times too large, and even a large one may not be real."], "caution": "Some of these results are doubtful; see the notes after them.", "values": {"magnetic_order": "ferromagnetic", "kind_of_order_is_decided_in_this_method": false, "net_moment_μB_per_formula_unit": 8.09, "magnetisation_T": 0.3, "site_moments_μB": {"Mn": 4.08, "Ti": 0.34, "Te1": -0.09, "Te2": -0.1}, "spin_polarisation_at_fermi_level_percent": 82, "with_spin_orbit": {"sizes_of_spin_moments_μB": {"Mn": 4.09, "Ti": 0.33}, "net_spin_moment_μB_per_formula_unit": 8.16}, "without_it_on_the_same_k_points": {"sizes_of_spin_moments_μB": {"Mn": 4.09, "Ti": 0.34}, "net_spin_moment_μB_per_formula_unit": 8.19}, "list_of_orders": [{"order": "parallel spins", "energy_meV_per_magnetic_atom": 0}, {"order": "spins opposed in none of the Mn–Mn pairs at 3.96 Å, none at 4.01 Å and half at 7.87 Å", "energy_meV_per_magnetic_atom": 3.4}, {"order": "spins opposed in none of the Mn–Mn pairs at 3.96 Å, none at 4.01 Å and all at 7.87 Å", "energy_meV_per_magnetic_atom": 6.7}, {"order": "spins opposed in half of the Mn–Mn pairs at 3.96 Å, all at 4.01 Å and half at 7.87 Å", "energy_meV_per_magnetic_atom": 39}, {"order": "spins opposed in all of the Mn–Mn pairs at 3.96 Å, none at 4.01 Å and all at 7.87 Å", "energy_meV_per_magnetic_atom": 40}]}, "structure": {"cell": {"a": 6.933, "b": 11.842, "c": 7.931, "beta": 107.54}, "sites": [["Na", "4g", 0, 0.1671, 0], ["Mn", "4h", 0, 0.3305, 0.5], ["Ti", "2c", 0, 0, 0.5], ["Te", "4i", 0.2629, 0, 0.2922], ["Te", "8j", 0.2368, 0.1638, 0.7126]], "relaxed_in": "r²SCAN+rVV10", "starting_structure": "a calculated one from the Alexandria database"}, "ground_state": {"method": "r²SCAN+rVV10", "program": "dft", "energy_above_hull_meV_per_atom": 44}, "notes_on_the_results": {"notes": ["By their coarse meshes of k-points, the list's energies can be several meV off.", "The magnetic order is undecided, since the lowest states are too close to rank with confidence. One of them has opposed spins and no net moment, and the values are for another.", "This is the lowest state found from 12 collinear starts. The list's distances and energies, per Mn, are from rougher runs with fewer k-points, on the structure relaxed from parallel spins. With the full k-points, and relaxed only where that promised a gain, the best other state of short period (spins opposed in none of the pairs at 3.96 Å, none at 4.01 Å and all at 7.87 Å) lies 7.3 meV per Mn higher. An order that turns over less often, as with two layers up and two down, or unevenly, as with one spin in four, lies closer to parallel spins, at +3.7 meV per Mn with the full k-points, but isn't counted as the best other state. The list leaves out further states, from +43 up.", "It isn't a half-metal: the minority spin has a gap of 0.39 eV, but the Fermi level lies 0.17 eV below it."]}}